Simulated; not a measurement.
{"formula": "BaSnO3", "space_group": "Pm-3m", "property": "the electronic and static permittivities, Born charges and optical vibrations at Γ", "method": {"name": "the dielectric response, starting from the crystal as relaxed in r²SCAN+D4", "program": "our DFT code", "run_in": "r²SCAN+D4", "as_run": ["Our DFT code calculated the response to a field by perturbation theory in r²SCAN, and the vibrations at Γ from displacements in r²SCAN+D4, for the relaxed crystal."], "by_quantity": ["birefringence: r²SCAN, of the electrons alone, at long wavelengths; in size", "electronic permittivity: r²SCAN", "refractive index: r²SCAN, of the electrons alone, at long wavelengths"], "in_general": "Perturbation theory gives the electronic permittivity and, except in most magnets, the Born charges. Where it can't take the ground state's functional, another stands in. Harmonic vibrations give the ions' part. Against measurements, r²SCAN's electronic permittivity was typically 5% off (HSE06's 2%), at worst 31% high or 66% low, and the top frequency 3%. Across 120 crystals, r²SCAN's static permittivity was typically 4% off below 20, and 21% above. Our DFT code gives the electrons' response and force constants. A repeat uses VASP. Our own scripts take slopes where runs give only forces or Berry phases, impose symmetry and sum rules, find the modes, and apply Gonze and Lee's formulas."}, "notes": ["Our DFT code calculated the response to a field by perturbation theory in r²SCAN, and the vibrations at Γ from displacements in r²SCAN+D4, for the relaxed crystal."], "structure": {"cell": {"a": 4.123}, "sites": [["Ba", "1a", 0, 0, 0], ["Sn", "1b", 0.5, 0.5, 0.5], ["O", "3c", 0, 0.5, 0.5]], "relaxed_in": "r²SCAN+D4", "starting_structure": "a measured one from the Crystallography Open Database"}, "values": {"electronic_permittivity": "4.33 (in r²SCAN)", "static_permittivity": 18.0, "refractive_index": "2.08 (in r²SCAN)", "birefringence": "0 (in r²SCAN)", "lowest_optical_vibration_at_Γ_in_cm⁻¹": 133, "highest_vibration_at_Γ_without_the_longitudinal_shift_in_cm⁻¹": 624, "highest_vibration_at_Γ_with_the_longitudinal_shift_in_cm⁻¹": 718}, "notes_on_the_results": {"notes": ["Electronic permittivity ε∞, with the ions held: 4.33. Well below the gap and above the vibrations, the mean gives a refractive index of 2.080.", "Born charges in e, as means over directions: Ba +2.74, Sn +4.43, O −2.39 (principal values −3.33, −1.92 and −1.92).", "Static permittivity, with the ions free and the cell held: 18.0. Of the 13.7 that the ions add to the mean, 8.04 comes from the vibration at 249 cm⁻¹ (kinetic energy 74% O and 26% Sn) and 4.70 from that at 133 cm⁻¹ (55% Ba, 30% Sn and 15% O). The polar vibrations' mean frequency, weighted by what each adds and taken over inverse squares, is 186 cm⁻¹.", "Optical vibrations at Γ, without the longitudinal shift, in cm⁻¹: 133* (×3), 231 (×3), 249* (×3), 624* (×3). Those marked * are infrared-active. The lowest one's kinetic energy is 55% Ba, 30% Sn and 15% O, and the highest one's 95% O. With the field that a long polar wave brings, the highest frequency in any direction is 718 cm⁻¹."]}, "run_times": {"this_calculation": ["Our DFT code, r²SCAN+D4 finite-difference Γ-point phonons with their ground state (5 atoms, 256 k-points): 26 s on 4 vCPUs (Intel Xeon).", "Our DFT code, r²SCAN DFPT permittivity and Born charges with their ground state (5 atoms, 256 k-points, 256-point k-mesh for the field's response in a reduced basis): 1.8 min on 4 vCPUs (Intel Xeon).", "Together these used 8.9 vCPU-minutes."]}}